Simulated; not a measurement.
{"formula": "NbFe4Ni", "space_group": "F-43m", "property": "relaxed structure and formation energy", "method": {"name": "r²SCAN", "program": "dft", "known_error": "On magnetic metals in our tests, it missed measured formation enthalpies by 0.08 eV per atom and volumes by 2% on average. Its competing phases and elements may have used any of our builds. Put on one zero, their energies agreed within 0.13 meV per atom in nine of ten, but about one magnetic run in fifty ended in another state."}, "notes": ["A learned potential took the relaxation's first steps, and DFT finished it. No distortion of lower symmetry was looked for, except any that an order of spins or orbitals brings, so the crystal may be unstable against one.", "The hull is built from a list of measured and predicted phases of these elements, in the same method. Most of those were relaxed by a learned potential and then loosely by DFT, which in a few left the potential's cell as it was.", "In our tests the cohesive energies of 22 transition metals missed by 0.4 eV per atom on average, and a compound carries its elements' errors in proportion.", "The states at the Fermi level are averaged over about 0.1 eV.", "The formation energy is relative to bcc Nb, ferromagnetic bcc Fe and ferromagnetic fcc Ni.", "Our list of phases has no other structure of this formula, so none was compared.", "r²SCAN puts the magnetic metals Cr, Fe and Co too low in energy beside many of their compounds, so one that has been made can seem unstable, most of all where that element is among its competing phases. In our tests, the formation energies of CoSb, Co₂P, Zr₂Co, HfCo₂, FeGe, FeSi and Cr₃Si lay about 0.1 to 0.2 eV per atom above measured ones, but those of Pt's alloys with Cr or Fe (CrPt₃, FePt, FePt₃ and Fe₃Pt) lay about as far below.", "r²SCAN can give a metal moments that are too large, or that the real one lacks, and can choose the wrong order."], "structure": {"cell": {"a": 6.713}, "sites": [["Nb", "4a", 0, 0, 0], ["Fe", "16e", 0.6254, 0.6254, 0.6254], ["Ni", "4c", 0.25, 0.25, 0.25]], "relaxed_in": "r²SCAN", "before_relaxation": {"source": "a calculated one from the Alexandria database", "space_group": "F-43m", "cell": {"a": 6.645}, "sites": [["Nb", "4a", 0, 0, 0], ["Fe", "16e", 0.624, 0.624, 0.624], ["Ni", "4c", 0.25, 0.25, 0.25]]}}, "values": {"formation_energy_eV_per_atom": 0.045, "energy_above_hull_meV_per_atom": 123, "cohesive_energy_eV_per_atom": 4.91, "band_gap_eV": 0.0, "states_at_fermi_level_per_eV_per_atom": 0.52, "unenhanced_sommerfeld_coefficient_mJ_per_K2_per_mol_of_atoms": 1.23, "density_g_per_cm3": 8.23, "volume_Å3_per_atom": 12.61, "magnetic_order": "ferrimagnetic", "kind_of_order_is_decided_in_this_method": true, "net_moment_μB_per_formula_unit": 9.01, "dimensions_of_bonding": 3, "is_polar": false, "nearest_neighbours_Å": {"Fe–Fe": 2.37, "Fe–Ni": 2.78, "Nb–Fe": 2.78}, "neighbours": {"Nb": "12 Fe at 2.78 Å and 4 Ni at 2.91 Å", "Fe": "6 Fe (3 at 2.37 and 3 at 2.38 Å), 3 Nb at 2.78 Å and 3 Ni at 2.78 Å [icosahedron]", "Ni": "12 Fe at 2.78 Å and 4 Nb at 2.91 Å"}, "lowest_mixture_of_other_formulas": [{"formula": "Fe15Ni", "space_group": "Pm-3m", "share_of_atoms": 0.619, "formation_energy_eV_per_atom": -0.029, "structure_is_by_analogy": true}, {"formula": "Nb7Ni6", "space_group": "R-3m", "share_of_atoms": 0.277, "formation_energy_eV_per_atom": -0.21, "structure_is_from": "the Materials Project"}, {"formula": "NbFe5", "space_group": "F-43m", "share_of_atoms": 0.104, "formation_energy_eV_per_atom": -0.019, "structure_is_from": "Alexandria"}], "energy_above_that_mixture_meV_per_atom": 123}, "run_times": {"relaxation_and_ground_state": ["The learned potential PET-OMat, first guess at the structure, which DFT may not use (6 atoms): 11 s on 4 vCPUs (AMD EPYC).", "r²SCAN single point (6 atoms, 5×5×5 k-mesh, spin-polarised): 13 s on 4 vCPUs (AMD EPYC).", "r²SCAN relaxation (6 atoms, 8×8×8 k-mesh, spin-polarised, 6 steps): 18 s on 4 vCPUs (AMD EPYC).", "r²SCAN relaxation, 2 runs (12 atoms, 256 k-points, spin-polarised): 16 s (5 steps) and 28 s (7 steps) on 16 vCPUs (AMD EPYC).", "r²SCAN single point, 8 runs: from 6 s (6 atoms, 9×9×9 k-mesh, light settings) to 48 s (12 atoms, 432 k-points, spin-polarised, light settings) on 4 vCPUs (AMD EPYC), summing to 2.7 min.", "r²SCAN single point, 4 runs (12 atoms, spin-polarised): from 12 s (432 k-points, light settings) to 19 s (784 k-points) on 16 vCPUs (AMD EPYC), summing to 62 s.", "r²SCAN single point with band energies (6 atoms, 11×11×11 k-mesh, bands at 108 k-points, spin-polarised): 27 s on 4 vCPUs (AMD EPYC).", "Together these used 44 vCPU-minutes."]}}